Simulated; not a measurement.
{"formula": "Bi2AuPuO8", "space_group": "P-1", "property": "magnetic ground state among collinear orders", "method": {"name": "r²SCAN+U (U = 1 eV on Pu)", "program": "dft", "known_error": "Our tests don't give its error for the magnetic order of a compound of Np or Pu, and it can choose the wrong order, or give one to a crystal that really has none."}, "notes": ["The moments are spins alone, and a site's is that within a sphere whose radius is about 0.4 of its atom's shortest bond.", "A label such as O1 counts that element's sites, in the structure's order.", "The values with spin–orbit coupling rest on a further run, with no atom moved and the spins started along c. All the others leave it out. A small change in an actinide's spin doesn't show that the coupling matters little.", "The moments on plutonium are the spins alone, without the orbital moment, which opposes the spin and is usually as large or larger. The real moments on plutonium, and their order, may be quite different, or they may vanish.", "With spin–orbit coupling a gap in r²SCAN+U is usually too narrow, so it needn't be nearer the real one than the gap without."], "caution": "Some of these results are doubtful; see the notes after them.", "values": {"magnetic_order": "ferromagnetic", "kind_of_order_is_decided_in_this_method": false, "net_moment_μB_per_formula_unit": 1.0, "magnetisation_T": 0.065, "site_moments_μB": {"Pu": 1.01, "O1": -0.06, "O4": -0.06}, "with_spin_orbit": {"sizes_of_spin_moments_μB": {"Pu": 0.94}, "net_spin_moment_μB_per_formula_unit": 0.95}, "without_it_on_the_same_k_points": {"sizes_of_spin_moments_μB": {"Pu": 1.01}, "net_spin_moment_μB_per_formula_unit": 1.0}, "list_of_orders": [{"order": "parallel spins", "energy_meV_per_magnetic_atom": 0}, {"order": "spins opposed in none of the Pu–Pu pairs at 4.77 Å, none at 5.04 Å and all at 7.45 Å", "energy_meV_per_magnetic_atom": 0.0}, {"order": "spins opposed in none of the Pu–Pu pairs at 4.77 Å, all at 5.04 Å and none at 7.45 Å", "energy_meV_per_magnetic_atom": 0.0}, {"order": "spins opposed in none of the Pu–Pu pairs at 4.77 Å, all at 5.04 Å and all at 7.45 Å", "energy_meV_per_magnetic_atom": 0.1}, {"order": "spins opposed in all of the Pu–Pu pairs at 4.77 Å, none at 5.04 Å and none at 7.45 Å", "energy_meV_per_magnetic_atom": 0.4}]}, "structure": {"cell": {"a": 4.774, "b": 5.035, "c": 7.45, "alpha": 86.52, "beta": 90.64, "gamma": 84.78}, "sites": [["Bi", "2i", 0.4249, 0.4748, 0.7658], ["Au", "1a", 0, 0, 0], ["Pu", "1b", 0, 0, 0.5], ["O", "2i", 0.1046, 0.2907, 0.3628], ["O", "2i", 0.192, 0.1235, 0.7771], ["O", "2i", 0.2767, 0.676, 0.0214], ["O", "2i", 0.3366, 0.7925, 0.4443]], "relaxed_in": "r²SCAN+U (U = 1 eV on Pu)", "starting_structure": "a calculated one from the Alexandria database"}, "ground_state": {"method": "r²SCAN+U", "program": "dft", "energy_above_hull_meV_per_atom": 79}, "notes_on_the_results": {"notes": ["By their coarse meshes of k-points, the list's energies can be several meV off.", "The lowest orders that were compared lie within 1 meV per magnetic atom of each other, so in this method the crystal would order only below about 10 K, if at all, unless other pairs of spins couple more strongly.", "The magnetic order is undecided, since the lowest states are too close to rank with confidence. One of them has opposed spins and no net moment, and the values are for another.", "This is the lowest state found from nine collinear starts. The list's distances and energies, per Pu, are from rougher runs with fewer k-points, on the structure relaxed from parallel spins. With the full k-points, and relaxed only where that promised a gain, the best other state lies 0.1 meV per Pu higher. The gap depends on the order: in r²SCAN+U and on the same k-points, another state, with opposed spins and no net moment, has a gap that is 0.09 eV wider. The list leaves out further states, from +0.4 up.", "The electrons with a U may settle in several states, and this is the lowest that a search found in this cell."]}}